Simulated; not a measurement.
{"property": "capture of carriers at a defect's level", "host": "α-Al₂O₃", "formula": "Al2O3", "space_group": "R-3c", "defect": "Ru on a site of Al", "symbol": "Ru_Al", "level": "(+1/0)", "series": ["Capture at the levels of Ru_Al in α-Al₂O₃", "Capture at the (+1/0) level of Ru_Al in α-Al₂O₃, alone and with a neighbouring defect", "Capture at the (+1/0) level of defects on a site of Al in α-Al₂O₃", "Capture at the (+1/0) level of Ru on a cation's site, in several hosts"], "method": "Every value is calculated by DFT, and not measured, in our plane-wave PAW DFT code. Each is under its method's name: the screened hybrid HSE06; DD-r²SCAN, which is r²SCAN with a share of 1/ε∞ = 0.322 of unscreened exact exchange; the middle-range hybrid HISS; or plain r²SCAN, whose gap is too narrow. The cell has 190 sites, on r²SCAN's lattice, with one mean-value k-point and smooth cutoffs centred on 510 eV (HSE06 and HISS) and 540 eV (DD-r²SCAN and r²SCAN). Each charge's start came from a search of many sites, shapes and spins in r²SCAN and HSE06. HSE06 relaxed those starts. To find two states that a downhill path joins, one charge's structure is then given the other charge and relaxed. Each method relaxed both states at those spins, and followed each along the line through the minima, with closed shells kept unpolarised. Lower electronic states were searched for at both minima's structures, and not at the other points. The points take a looser SCF tolerance than the default, which moved a test's energy by under 0.2 meV. Where the carrier leaves its orbital on the defect, the difference of the two curves is extended as a straight line. Levels have Kumagai and Oba's correction (Phys. Rev. B 89, 195205), and count from that method's own band edges. The ions beyond the cell are added, as a second vibration that a point charge displaces, to the relaxation energies, Huang–Rhys factors, light, barriers and cross-sections. Cross-sections follow Alkauskas, Yan and Van de Walle (Phys. Rev. B 90, 075202), on each method's anharmonic curves. All take HSE06's electron–phonon coupling with the bands within 26 meV of the edge, uncorrected for the cell's charge, and a point charge's Sommerfeld factor at HSE06's harmonic mean mass. That analysis is by our own code. There is no spin–orbit coupling, dispersion term, vibrational entropy or narrowing of the gap by vibrations.", "lab_check": {"result": "This kind missed most of the marks that were set before it was compared with measurements. Only its levels passed. The figures are HSE06's, mostly for Si, Ge and GaN, and no gate oxide or silicon nitride was checked.", "levels": "Passed in HSE06 and DD-r²SCAN, and missed in the other two. 55 of 57 were found, and missed by 0.13 eV on average (10% of the gap), and by up to 0.67. DD-r²SCAN's missed by 0.13, HISS's by 0.18 and r²SCAN's by 0.28. Differences within a host missed by 0.14 eV, which is 90% of their mean size, though those over 0.2 eV had the right sign in 93% of pairs. The only three in oxides (Ga₂O₃ and ZnO) were all about 0.4 eV too shallow (34 to 71% of their depth). HSE06's gaps of GaN and AlN are 8% too narrow, and the other hybrids' 5 to 16% too wide. Oxides' gaps may be further off.", "relaxation_energies": "Missed. 20 were too large by 0.17 eV on average (53% of the measured mean), as an offset and not a factor, and the other hybrids' were larger still. In GaN about 0.07 eV of that comes from how the measured ones are defined. Changes within a host were good to 28%, and those over 0.1 eV had the right sign in 96% of pairs. Ten phonon energies were 37% too low, largely as they leave out the ions beyond the cell.", "light": "Missed. All 16 energies were too low, by 0.45 eV on average (17%; DD-r²SCAN's missed by 12% and HISS's by 11%) and by up to 1.3 in ZnO, though changes over 0.2 eV within a host all had the right sign. Ten widths in GaN were within 11% on average, but their order was unreliable.", "cross_sections": "Missed badly. 30 of 44 got a value. The 16 that release under three times their relaxation energy were off by a median factor of 10, and by up to 10⁵. The other 14 were off by a median factor of about 6,000, and by up to 10¹⁰ or more, nearly all too low, as were all 7 at attractive centres.", "barriers": "Missed. The cross-sections' own had a value for only 11, which missed by 0.02 eV on average, or as much as their size. Of the 16 classical barriers on the curves, 8 were under 0.1 eV, and the rest were 0.12 to 2.3 eV. So a high barrier or a small cross-section here doesn't show that the real capture is slow."}, "known_error": "A random sample, of 69 levels of 25 defects, was repeated in HSE06 in a cell about twice as large, at one k-point. In gaps over 2 eV the levels moved by 0.3% of the gap on average, the relaxation energies by 1.5% of their mean and the barriers by 5% of theirs. In narrower gaps those were 1.3%, 7% and 27%, the last mostly in a few cases. Cross-sections typically moved under twofold, but at worst by over 10⁵ (in Ge). By the later, fuller set of those repeats, about one in nine distances between the minima, and one in seven Huang–Rhys factors, moved by 10% or more. Searching 26 crossings in all coordinates changed their barriers by about 20% of their mean, and lowered 5 by over 0.1 eV. In a small cell, VASP's HSE06 repeated 172 sums of the two relaxation energies to 0.3% of their mean in the wider gaps, and to 0.5% in the narrower. In one more it ended in another electronic state, and was 55% higher. A barrier that rests on an extended curve is rough. Searching 47 defects again, with three times the random moves, found a state that was over 0.1 eV lower at 5 of their 154 stable charges (3%), all in oxides.", "definitions": "Q is the mass-weighted distance along the straight line from the higher charge's minimum (x = 0) to the lower's (x = 1). A charge's relaxation energy is its energy at the other's structure above its own minimum. Its phonon energy is from the cell's curvature along Q about that minimum, and its Huang–Rhys factor counts the phonons in its relaxation. A barrier on the curves is the least classical energy at which the two states meet, with the carrier at its band's edge. Tunnelling or a crossing off the line can make a real activation energy far lower, and a repulsive centre's field adds to it. Marcus's is (released − λ)²/4λ, for the mean relaxation energy λ, where the two are within twofold. A capture is inverted if it releases more than the final charge's relaxation energy. Light's energies are vertical ones, between the level and that band's edge. They're given where they lie in the gap and both charges keep the carrier on the defect, and don't show that it glows. A width is at half height, for a Gaussian. It takes one vibration along the line for all those in the cell, and so is narrower than they would give wherever soft and stiff ones both take part. A cross-section is for direct capture by many phonons alone, into one final structure, and is the coefficient over √(3kT/m), with the density-of-states mass. It leaves out capture through excited or hydrogen-like states, other vibrations, Auger capture and light, so a real one can be far larger. The carrier is taken to be in its band, though many oxides trap holes by themselves. A host's atom between the sites, with an empty site beside it, has sometimes just swung aside by about 1 Å, with its bonds whole. A small v is a vacancy.", "band_gap_eV": {"HSE06": 8.11, "DD-r²SCAN": 10.15, "HISS": 9.45, "r²SCAN": 7.15}, "level_above_valence_band_eV": {"HSE06": 2.71, "DD-r²SCAN": 3.64, "HISS": 3.12, "r²SCAN": 2.17}, "distance_between_the_minima_u½Å": {"HSE06": 0.92, "DD-r²SCAN": 0.95, "HISS": 0.95, "r²SCAN": 0.89}, "longest_move_of_an_atom_Å": {"HSE06": 0.09, "DD-r²SCAN": 0.1, "HISS": 0.1, "r²SCAN": 0.08}, "part_of_each_relaxation_energy_from_ions_beyond_the_cell_eV": 0.39, "states": [{"charge": 1, "net_spin_μB": 2, "structure_in_HSE06": "One Ru lies on a 6-fold site of Al, with 6 O at 1.91 to 2.00 Å.", "relaxation_energy_eV": {"HSE06": 1.0, "DD-r²SCAN": 1.06, "HISS": 1.07, "r²SCAN": 0.95}, "phonon_energy_meV": {"HSE06": 78, "DD-r²SCAN": 80, "HISS": 81, "r²SCAN": 77}, "Huang_Rhys_factor": {"HSE06": 11.0, "DD-r²SCAN": 12.0, "HISS": 12.0, "r²SCAN": 11.0}}, {"charge": 0, "net_spin_μB": 1, "structure_in_HSE06": "One Ru lies on a 6-fold site of Al, with 6 O at 2.00 to 2.03 Å.", "relaxation_energy_eV": {"HSE06": 1.04, "DD-r²SCAN": 1.1, "HISS": 1.1, "r²SCAN": 0.98}, "phonon_energy_meV": {"HSE06": 79, "DD-r²SCAN": 80, "HISS": 81, "r²SCAN": 79}, "Huang_Rhys_factor": {"HSE06": 12.0, "DD-r²SCAN": 12.0, "HISS": 12.0, "r²SCAN": 11.0}}], "electron_capture": {"reaction": "Ru_Al(+1) + e⁻ → Ru_Al(0)", "centre": "attractive", "energy_released_eV": {"HSE06": 5.4, "DD-r²SCAN": 6.51, "HISS": 6.32, "r²SCAN": 4.98}, "barrier_on_the_curves_eV": {"HSE06": "over 2.5", "DD-r²SCAN": "over 2.5", "HISS": "over 2.5", "r²SCAN": "over 2.5"}, "Marcus's_barrier_eV": {"HSE06": "over 2.5", "DD-r²SCAN": "over 2.5", "HISS": "over 2.5", "r²SCAN": "over 2.5"}, "emitted_light_eV": {"HSE06": 4.37, "DD-r²SCAN": 5.41, "HISS": 5.22, "r²SCAN": 4.0}, "its_width_at_0_K_eV": {"HSE06": 0.72, "DD-r²SCAN": 0.75, "HISS": 0.75, "r²SCAN": 0.71}, "absorbed_light_that_frees_the_carrier_eV": {"HSE06": 6.4, "DD-r²SCAN": 7.57, "HISS": 7.39, "r²SCAN": 5.93}, "doubts_on_the_cross_section": "In HSE06 the capture releases over three times its relaxation energy, where one vibration gives far too little, and other routes usually take over. The coupling along the line is very weak, as it is where symmetry forbids it, so other vibrations, or a band just past the edge, may carry the capture. The coupling is that of one of several orbitals of nearly the same energy, so the carrier's own may differ. An attractive centre often captures much faster through its hydrogen-like states.", "direct_multiphonon_cross_section_at_300_K_cm²": {"HSE06": "under 1e-24", "DD-r²SCAN": "under 1e-24", "HISS": "under 1e-24", "r²SCAN": "under 1e-24"}}, "hole_capture": {"reaction": "Ru_Al(0) + h⁺ → Ru_Al(+1)", "centre": "neutral", "energy_released_eV": {"HSE06": 2.71, "DD-r²SCAN": 3.64, "HISS": 3.12, "r²SCAN": 2.17}, "barrier_rests_on_an_extended_curve_in": "HSE06, DD-r²SCAN, HISS and r²SCAN", "Marcus's_barrier_eV": {"HSE06": 0.7, "DD-r²SCAN": 1.51, "HISS": 0.95, "r²SCAN": 0.37}, "emitted_light_eV": {"HSE06": 1.71, "DD-r²SCAN": 2.57, "HISS": 2.05, "r²SCAN": 1.22}, "its_width_at_0_K_eV": {"HSE06": 0.69, "DD-r²SCAN": 0.72, "HISS": 0.72, "r²SCAN": 0.68}, "absorbed_light_that_frees_the_carrier_eV": {"HSE06": 3.75, "DD-r²SCAN": 4.74, "HISS": 4.23, "r²SCAN": 3.15}, "doubts_on_the_cross_section": "With the coupling at Ru_Al(0) instead, HSE06 gives 6.2e-22 cm².", "direct_multiphonon_cross_section_at_300_K_cm²": {"HSE06": 9.2e-21, "DD-r²SCAN": "under 1e-24", "HISS": 4.1e-22, "r²SCAN": 7.4e-19}, "in_HSE06": {"coupling_eV_per_u½Å": 0.01, "coupling_taken_at": "Ru_Al(+1)", "Sommerfeld_factor_at_300_K": 1.0, "coefficient_at_300_K_cm³_per_s": 7.3e-14, "cross_section_cm²": {"150 K": 9e-21, "450 K": 1.7e-20}, "its_activation_energy_near_300_K_eV": 0.02}}, "agreement_between_methods": {"the_level_lies": {"in the gap's lower half": "HSE06, DD-r²SCAN, HISS and r²SCAN"}, "the_lower_barrier_on_the_curves_is": {"the hole's": "HSE06, DD-r²SCAN, HISS and r²SCAN"}, "the_electron's_capture_is": {"inverted": "HSE06, DD-r²SCAN, HISS and r²SCAN"}, "the_hole's_capture_is": {"inverted": "HSE06, DD-r²SCAN, HISS and r²SCAN"}, "range_of_λ_among_the_hybrids_as_percent_of_its_mean": 7}, "atoms_in_HSE06": {"orbital_that_takes_the_carrier": "By Löwdin's projections at x = 0.5 and one k-point, which can make like atoms differ, it has 79% on Ru1 (mostly d), and 0% on the half of the atoms that is furthest from the defect.", "bonds_and_near_distances_that_change_most_Å_from_+1_to_0": ["O1–Ru1 1.910 → 2.004", "O1–Al4 1.992 → 1.908", "Al1–O1 2.037 → 1.961", "O2–Al3 1.967 → 1.908", "Al2–O1 1.882 → 1.825", "O3–Ru1 1.971 → 2.027"], "columns": "atom | place at x = 0, in Å from the defect's middle | move to x = 1, in Å | moments at x = 0 and 1, in μB | Bader charges likewise", "nearest_atoms": ["Ru1 | 0.00 0.00 0.00 | 0.00 0.02 0.01 | 1.52 0.81 | 1.95 1.56", "O1 | -0.93 -1.39 0.92 | -0.06 -0.07 0.02 | 0.13 0.03 | -1.45 -1.56", "O2 | 1.73 -0.08 0.92 | 0.04 -0.01 0.03 | 0.06 0.03 | -1.48 -1.56", "O3 | 0.72 1.31 -1.29 | 0.02 0.03 -0.04 | 0.07 0.02 | -1.50 -1.56", "O4 | -0.77 1.56 0.93 | -0.02 0.05 0.01 | 0.05 0.03 | -1.50 -1.56", "O5 | 0.78 -1.27 -1.31 | -0.01 -0.02 -0.03 | 0.04 0.02 | -1.50 -1.56", "O6 | -1.51 -0.01 -1.32 | -0.01 0.00 -0.01 | 0.02 0.02 | -1.52 -1.56", "Al1 | -2.44 -1.39 -0.43 | 0.05 0.01 0.02 | 0.01 0.00 | 2.59 2.59", "Al2 | 0.03 -2.77 1.78 | -0.02 0.01 -0.02 | 0.01 0.00 | 2.59 2.59", "Al3 | 2.40 -1.36 2.25 | -0.01 0.01 -0.01 | 0.01 0.00 | 2.59 2.59", "Al4 | -2.40 -1.36 2.25 | 0.02 -0.01 -0.02 | 0.01 0.00 | 2.59 2.59"]}, "curves_in_HSE06": {"columns": "x | Q in u½Å | the cell's energy in eV above its own minimum, of Ru_Al(+1) | of Ru_Al(0). Brackets mark a point that the curve leaves out, as one charge's electrons are changing their state there or before it, and a dash one that wasn't obtained.", "points": ["-1.98 | -1.82 | 2.608 | 5.878", "-1.46 | -1.35 | 1.407 | 3.986", "-0.97 | -0.89 | 0.606 | 2.520", "-0.48 | -0.44 | 0.144 | 1.404", "0.00 | 0.00 | 0.000 | 0.641", "0.25 | 0.23 | 0.039 | 0.359", "0.50 | 0.46 | 0.155 | 0.159", "0.75 | 0.69 | 0.345 | 0.040", "1.00 | 0.92 | 0.607 | 0.000", "1.47 | 1.36 | (1.274) | 0.139", "1.97 | 1.82 | – | 0.599", "2.49 | 2.30 | – | 1.400", "3.03 | 2.80 | – | 2.600"]}, "repeats": {"HSE06_in_80_sites_at_one_k_point": {"level_above_valence_band_eV": 2.72, "distance_u½Å": 0.86, "relaxation_energies_eV": [1.01, 1.05], "barriers_eV": {"electron": "over 2.5"}, "sum_of_that_cell's_own_two_relaxation_energies_at_those_structures_eV": {"HSE06 in our DFT code": 1.014, "HSE06 in VASP 6.6.1, at 600 eV": 1.02}}}, "host_crystal": {"primitive_cell_Å": ["-4.7596 0.0000 0.0000", "2.3798 -4.1219 0.0000", "-2.3798 1.3740 4.3321"], "supercell_matrix": [[-2, -3, -1], [0, 2, -1], [3, 0, -1]], "nearest_image_Å": 12.7, "means_over_directions_in_r²SCAN": {"optical_permittivity": 3.1, "static_permittivity": 10.1, "mean_longitudinal_optical_phonon_meV": 108}, "masses_of_one_band_and_valley_in_HSE06": {"electron": {"density_of_states": 0.38, "harmonic_mean": 0.38}, "hole": {"density_of_states": 2.1, "harmonic_mean": 0.9}}}, "run_times": ["HSE06 relaxation and search for lower electronic states in our DFT code, 3 runs (190 atoms): 34 to 61 s each on one H200.", "HSE06 in our DFT code: both charges' relaxations, the points of both curves, and the searches for lower electronic states, 2 runs (80 to 190 atoms): 130 to 295 s each on one H200.", "HSE06 relaxation of the perfect supercell, and band edges in the primitive cell, in our DFT code, 2 runs (80 to 190 atoms): 9 to 22 s each on one H200.", "HSE06 electron–phonon couplings with the band edges in our DFT code (190 atoms): 170 s on one H200.", "DD-r²SCAN in our DFT code: both charges' relaxations, the points of both curves, and the searches for lower electronic states (190 atoms): 382 s on one H200.", "DD-r²SCAN relaxation of the perfect supercell, and band edges in the primitive cell, in our DFT code (190 atoms): 14 s on one H200.", "HISS in our DFT code: both charges' relaxations, the points of both curves, and the searches for lower electronic states (190 atoms): 375 s on one H200.", "HISS relaxation of the perfect supercell, and band edges in the primitive cell, in our DFT code (190 atoms): 28 s on one H200.", "r²SCAN in our DFT code: both charges' relaxations, the points of both curves, and the searches for lower electronic states (190 atoms): 943 s on 32 vCPUs (Intel Xeon).", "r²SCAN relaxation of the perfect supercell, and band edges in the primitive cell, in our DFT code (190 atoms): 12 s on 32 vCPUs (AMD EPYC)."]}